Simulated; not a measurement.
{"formula": "La3AuGe3", "space_group": "Imm2", "property": "Mössbauer parameters", "of": {"nucleus": "197Au"}, "method": {"name": "r²SCAN", "program": "dft", "known_error": "Those of linear gold(I) were 11 to 38% too small, and those of square-planar gold(III) up to 1.9 mm/s off, most of all where the measured one is near zero. These runs use the DFT code's usual PAW data, as the ground state did."}, "notes": ["The hyperfine field rests on the calculated magnetic order, leaves out its orbital and dipolar parts, which can be as large, and isn't given as a value. It has hardly been tested at this nucleus, and may be several times off.", "Spin–orbit coupling is left out, which can move the gradients at and beside Au. In our tests it moved some heavy elements' by next to nothing, and Bi's in Bi₂Se₃ by over half.", "The gradients are those of the magnetic state, whose order, uneven filling of the orbitals or slight distortion can give a site a gradient or an asymmetry that the structure's symmetry forbids.", "The line was fitted to shifts from −1.47 to +2.45 mm/s, so one outside that range may be further off."], "caution": "The crystal's structure or ground state is in some doubt; see the notes after the results.", "structure": {"cell": {"a": 4.277, "b": 4.449, "c": 19.156}, "sites": [["La", "2a", 0, 0, 0], ["La", "2a", 0, 0, 0.368], ["La", "2b", 0, 0.5, 0.6813], ["Au", "2b", 0, 0.5, 0.2494], ["Ge", "2a", 0, 0, 0.5385], ["Ge", "2a", 0, 0, 0.8278], ["Ge", "2b", 0, 0.5, 0.1187]], "relaxed_in": "r²SCAN", "starting_structure": "a calculated one from the Alexandria database"}, "values": {"sites": {"Au": {"isomer_shift_mm_per_s": null, "quadrupole_splitting_mm_per_s": 3.22, "Vzz_1e21_V_per_m2": 30.3, "asymmetry": 0.13, "Vzz_axis": "along b", "contact_hyperfine_field_T": null}}}, "ground_state": {"method": "r²SCAN", "program": "dft", "energy_above_hull_meV_per_atom": 46, "magnetic_order": "antiferromagnetic"}, "notes_on_the_results": {"notes": ["The parameters are for atoms at rest. Velocities are for the γ ray of 77.3 keV. The splitting has the sign of eQVzz, for the ground level's tabulated quadrupole moment Q of +547 mb (Stone, IAEA, INDC(NDS)-0833, 2021).", "At Au the isomer shift comes out as +4.46 mm/s.", "At Au the calculation gives a contact hyperfine field of size 2.2 T.", "By Löwdin's projections in the DFT code, Au's d orbitals hold 9.54 electrons, and dxy + dx²−y² − (dxz + dyz)/2 − dz² is −0.04, with z along the axis of Vzz. These counts move charge from anions to cations, so they compare only between sites with like neighbours, and to about 0.03 electron. A positive imbalance makes Vzz more positive, but uneven p orbitals, which aren't counted, often outweigh it.", "The isomer shift is against a source in Pt, from the density at the nucleus by a straight line that is fitted to the measured shifts of 12 sites. It misses those by nearly a fifth of their range, so the shift isn't given as a value.", "The remaining notes are on the crystal's structure and ground state.", "Only some starts reach its moments, and DFT often gives such a metal moments that the real one lacks, so this one's may not be real."]}, "run_times": {"this_property": ["r²SCAN single point with electric field gradients (14 atoms, 546 k-points, spin-polarised): 4.4 min on 16 vCPUs (Intel Xeon).", "r²SCAN single point with electric field gradients on a coarser k-mesh as a check (14 atoms, 252 k-points, spin-polarised): 1.9 min on 16 vCPUs (Intel Xeon).", "r²SCAN single point (14 atoms, 256 k-points, spin-polarised): 1.8 min on 16 vCPUs (AMD EPYC).", "Together these used 2.2 vCPU-hours."]}}